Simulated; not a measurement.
{"material": "amorphous SiO₂/largely crystalline HfO₂ with an oxide layer of 75% Yb and 25% Ba", "family": "dipole layers between amorphous silica and largely crystalline hafnia", "design": {"dopant": "Ba", "codopant": "Yb", "share": 75}, "added_cations_1e14_per_cm2": {"Ba": 1.81, "Yb": 5.44}, "method": "Learned potentials made this structure. NEP89 quenched the two films, and PET-MAD relaxed them, and then, with every mass set to 25 u, melted the middle of the stack at 5000 K, held it at 3200 K for 4.5 ps, cooled it to 1400 K in 9 ps and then to 100 K, and relaxed it. r²SCAN in VASP at 420 eV (PAW, Γ point, dipole correction) then relaxed it for up to 12 steps, towards 0.12 eV/Å. Atoms tagged 0 stayed where the potentials put them, and those tagged 2 moved as one body. A threshold shift is the vacuum step of a blank, which is the same stack with a layer of HfO₂, less this stack's. The learned potential is poor for open 4f shells, so it melted Lu in place of Yb, and only the DFT relaxation tells the two apart. There Yb is trivalent, with its 4f electrons held in the core, so their levels are left out of the gap. Our DFT code has no PAW file of Eu, Gd or Yb with 4f in the core, so VASP calculated these cells. The undoped ones are our DFT code's.", "check_against_measurements": "This method missed its check: for six elements, differences between mean shifts were 0.32 V off, where 0.25 was allowed and predicting no change gives 0.44. That supports a large change's direction, and not its size. The other quantities are unchecked. No measured shift was compared for Ba. No measured shift was compared for Yb.", "limits": "There is no silicon channel, gate metal or fixed charge, and the layer was put at the interface by hand. The potentials have no explicit long-range electrostatics. PET-MAD's energies favour large dipoles more than r²SCAN's do, so it probably exaggerates differences between layers. The slab's free faces can set its gap. The melt's height is fixed by an assumed volume for each oxide, which the added thickness mostly repeats.", "note": "This is one small glass. Its step scatters from glass to glass by 0.6 to 1.2 V, depending on the layer, so only the mean of many is a prediction. A state's shares are of its weight inside VASP's PAW spheres, and another division would give other shares.", "zero_of_the_shifts": "The blank only adds HfO₂ to HfO₂, which should shift nothing, yet its vacuum step lies 0.26 ± 0.05 V from that of the stack with no layer, for an unknown cause. So the zero of these shifts is unsure by about that much, and those from the blank were mostly more negative than the measured ones.", "threshold_shift_of_all_cells_V": {"mean": -0.688, "standard_error": 0.084, "cells": 128, "mean_from_the_stack_with_no_layer": -0.423}, "r2SCAN": {"vacuum_step_hafnia_less_silica_eV": -0.726, "slab_gap_eV": 4.259, "highest_filled_state_shares": {"O": 0.91, "Si": 0.0, "Hf": 0.04, "Yb": 0.04, "Ba": 0.0}, "lowest_empty_state_shares": {"O": 0.15, "Si": 0.0, "Hf": 0.85, "Yb": 0.0, "Ba": 0.0}, "threshold_shift_V": -0.565, "largest_force_left_eV_per_angstrom": 0.327, "dopants": {"Ba": {"effective_coordination_number": 4.54, "oxygen_bond_angstrom": 2.612, "share_of_its_oxygens_on_Si": 0.73, "share_of_its_oxygens_on_Hf": 0.27}, "Yb": {"effective_coordination_number": 5.08, "oxygen_bond_angstrom": 2.176, "share_of_its_oxygens_on_Si": 0.29, "share_of_its_oxygens_on_Hf": 0.67}}, "Si_O_Si_bridges": 44, "oxygens_on_one_Si": 8, "O_O_bonds": 0}, "structure_from_the_learned_potentials": {"cell_angstrom": [10.5, 10.5, 29.0], "elements": "O Si O Si O O O Si Si Si Si O O O O O O O Si O O O O O O O O Si Si O O O Si Si Si Si O O O O O Si O Si Si O O Si O O O Si Si Si O O Si O O O O O O O O O O Si Si O O Si O O O Hf Hf O O O O Hf Hf O O Hf O O O Hf Hf O Hf O O O O O O Hf Hf Hf O Hf Hf O O O O O O O O O Hf Hf Hf O O O O Hf Hf O O O Hf O O Hf O Hf Hf O Hf O O O O Hf O O O O O O Yb O O Yb Ba Yb O O Yb O O O Yb Ba Yb O O", "tags": "0001110010001000011100110010001011000011000011100001111111001111101111101221112211222212211111211122221112111111111222212222221111212121221222221111111111111111111", "positions_angstrom": [[5.39, 8.342, 5.655], [2.246, 3.444, 5.738], [2.34, 6.485, 7.723], [2.185, 8.777, 11.491], [9.098, 5.176, 10.512], [5.368, 0.573, 11.941], [1.194, 2.421, 5.021], [0.856, 8.887, 6.237], [7.849, 4.34, 9.904], [4.861, 2.137, 6.353], [2.404, 6.354, 6.094], [0.125, 1.775, 7.346], [7.756, 0.156, 10.326], [1.341, 10.381, 5.8], [5.27, 7.155, 7.97], [6.27, 3.005, 6.365], [5.158, 4.375, 8.213], [2.892, 3.58, 9.63], [0.462, 0.464, 10.424], [3.673, 9.086, 12.082], [3.773, 2.955, 5.446], [7.704, 4.504, 8.249], [5.876, 1.188, 14.585], [0.876, 3.663, 16.156], [3.962, 6.274, 5.725], [1.108, 8.76, 7.834], [2.363, 8.059, 10.021], [6.443, 4.4, 7.218], [5.823, 9.786, 6.268], [7.312, 9.922, 5.679], [8.026, 2.77, 10.279], [1.628, 7.661, 5.499], [10.37, 4.861, 16.497], [5.413, 3.902, 11.419], [0.986, 2.712, 8.326], [5.941, 8.342, 8.826], [6.418, 5.698, 6.226], [5.719, 9.681, 7.897], [1.538, 10.261, 11.388], [9.935, 1.327, 11.368], [4.353, 1.982, 7.904], [0.433, 1.247, 5.843], [5.031, 0.62, 5.795], [8.786, 10.09, 6.232], [8.325, 1.442, 11.145], [5.407, 8.706, 10.324], [1.466, 7.828, 12.557], [1.553, 7.498, 8.736], [9.752, 8.802, 5.969], [9.444, 0.815, 5.38], [1.853, 4.984, 5.403], [2.563, 3.977, 11.214], [0.12, 5.195, 9.959], [5.258, 9.45, 11.807], [10.06, 9.691, 9.869], [5.775, 5.816, 14.715], [6.108, 1.532, 13.044], [5.176, 2.773, 10.28], [0.121, 3.906, 8.973], [8.699, 10.322, 7.848], [7.604, 8.303, 9.079], [2.271, 2.877, 12.279], [7.71, 1.446, 12.642], [0.284, 6.63, 9.243], [1.23, 1.52, 9.467], [2.088, 3.343, 7.337], [1.313, 5.04, 11.06], [8.52, 9.658, 9.286], [4.334, 3.185, 8.965], [6.577, 4.867, 10.812], [5.749, 3.122, 12.786], [5.295, 6.881, 6.368], [8.573, 8.843, 18.944], [7.779, 0.494, 23.975], [7.451, 9.244, 22.162], [4.466, 5.803, 19.844], [7.443, 0.261, 18.482], [3.463, 7.543, 19.88], [10.22, 0.499, 23.924], [4.923, 9.251, 21.965], [6.027, 9.29, 18.305], [4.802, 5.57, 16.418], [1.089, 3.994, 22.45], [2.528, 3.993, 23.977], [4.97, 7.499, 23.924], [8.925, 5.745, 23.55], [9.105, 0.722, 19.482], [7.779, 3.994, 23.979], [2.202, 2.244, 22.163], [10.366, 2.263, 19.904], [7.135, 7.557, 18.453], [6.486, 2.116, 18.243], [7.346, 4.212, 18.456], [6.184, 0.489, 20.306], [2.529, 0.494, 23.976], [3.788, 3.914, 16.058], [9.675, 9.571, 14.473], [0.968, 0.448, 20.366], [7.451, 2.246, 22.163], [3.674, 5.744, 23.551], [3.675, 9.243, 23.55], [6.339, 3.996, 22.452], [0.452, 7.43, 20.264], [10.175, 5.602, 19.773], [10.241, 9.338, 19.9], [2.201, 9.244, 22.162], [3.696, 3.894, 19.695], [6.036, 7.514, 20.289], [9.028, 3.647, 19.42], [0.885, 4.081, 20.366], [3.464, 9.3, 17.955], [6.207, 3.974, 20.213], [3.832, 1.919, 17.848], [3.246, 5.824, 18.014], [4.873, 2.188, 19.77], [1.088, 0.495, 22.451], [8.925, 2.245, 23.552], [10.22, 4.0, 23.921], [10.174, 2.252, 21.966], [8.31, 6.031, 19.133], [7.78, 7.494, 23.976], [1.089, 7.495, 22.448], [8.924, 9.244, 23.551], [2.529, 7.493, 23.975], [10.173, 9.254, 21.965], [10.173, 5.753, 21.965], [4.616, 9.224, 19.81], [0.921, 9.318, 18.313], [8.174, 10.437, 16.661], [2.416, 7.671, 17.421], [2.201, 5.743, 22.162], [2.294, 0.492, 18.256], [6.339, 7.495, 22.451], [3.63, 0.522, 19.954], [6.338, 0.494, 22.45], [1.164, 2.19, 18.461], [7.452, 5.744, 22.164], [10.22, 7.5, 23.921], [0.535, 5.587, 17.869], [3.674, 2.244, 23.552], [4.924, 2.25, 21.968], [4.969, 3.999, 23.923], [4.97, 0.496, 23.923], [4.923, 5.753, 21.967], [8.417, 7.3, 13.908], [3.671, 7.22, 15.934], [7.582, 9.051, 14.706], [5.822, 5.874, 18.262], [8.817, 4.509, 16.867], [5.278, 2.361, 16.297], [4.059, 6.859, 13.364], [10.346, 9.843, 16.451], [6.097, 8.819, 13.021], [0.976, 8.026, 16.036], [7.83, 5.801, 15.247], [10.142, 5.741, 15.153], [1.531, 0.57, 16.351], [4.018, 4.766, 11.604], [0.006, 7.614, 14.122], [1.01, 1.943, 14.15], [2.4, 3.803, 17.785], [6.391, 4.111, 16.603], [7.394, 7.504, 16.443]]}, "structure_after_r2SCAN": {"cell_angstrom": [10.5, 10.5, 29.0], "elements": "O Si O Si O O O Si Si Si Si O O O O O O O Si O O O O O O O O Si Si O O O Si Si Si Si O O O O O Si O Si Si O O Si O O O Si Si Si O O Si O O O O O O O O O O Si Si O O Si O O O Hf Hf O O O O Hf Hf O O Hf O O O Hf Hf O Hf O O O O O O Hf Hf Hf O Hf Hf O O O O O O O O O Hf Hf Hf O O O O Hf Hf O O O Hf O O Hf O Hf Hf O Hf O O O O Hf O O O O O O Yb O O Yb Ba Yb O O Yb O O O Yb Ba Yb O O", "tags": "0001110010001000011100110010001011000011000011100001111111001111101111101221112211222212211111211122221112111111111222212222221111212121221222221111111111111111111", "positions_angstrom": [[5.39, 8.342, 5.655], [2.246, 3.444, 5.738], [2.34, 6.485, 7.723], [2.142, 8.705, 11.46], [9.081, 5.19, 10.5], [5.442, 0.376, 11.74], [1.194, 2.421, 5.021], [0.856, 8.887, 6.237], [7.838, 4.323, 9.912], [4.861, 2.137, 6.353], [2.404, 6.354, 6.094], [0.125, 1.775, 7.346], [7.784, 0.161, 10.274], [1.341, 10.381, 5.8], [5.27, 7.155, 7.97], [6.27, 3.005, 6.365], [5.158, 4.375, 8.213], [2.88, 3.594, 9.605], [0.488, 0.437, 10.392], [3.603, 9.032, 12.104], [3.773, 2.955, 5.446], [7.704, 4.504, 8.249], [5.856, 0.675, 14.322], [0.749, 2.922, 15.97], [3.962, 6.274, 5.725], [1.108, 8.76, 7.834], [2.402, 8.079, 9.969], [6.443, 4.4, 7.218], [5.823, 9.786, 6.268], [7.312, 9.922, 5.679], [8.09, 2.754, 10.217], [1.628, 7.661, 5.499], [10.235, 4.158, 16.133], [5.383, 3.787, 11.461], [0.986, 2.712, 8.326], [5.941, 8.342, 8.826], [6.418, 5.698, 6.226], [5.719, 9.681, 7.897], [1.524, 10.21, 11.385], [9.971, 1.308, 11.333], [4.353, 1.982, 7.904], [0.433, 1.247, 5.843], [5.031, 0.62, 5.795], [8.786, 10.09, 6.232], [8.369, 1.434, 11.086], [5.318, 8.569, 10.284], [1.385, 7.674, 12.398], [1.553, 7.498, 8.736], [9.752, 8.802, 5.969], [9.444, 0.815, 5.38], [1.853, 4.984, 5.403], [2.534, 3.881, 11.209], [0.115, 5.176, 9.978], [5.188, 9.274, 11.757], [10.082, 9.659, 9.844], [5.53, 5.21, 14.464], [6.126, 1.302, 12.889], [5.16, 2.722, 10.258], [0.121, 3.906, 8.973], [8.699, 10.322, 7.848], [7.6, 8.3, 9.085], [2.247, 2.701, 12.176], [7.731, 1.429, 12.564], [0.312, 6.619, 9.283], [1.256, 1.499, 9.441], [2.088, 3.343, 7.337], [1.274, 4.955, 11.109], [8.54, 9.636, 9.275], [4.327, 3.184, 8.961], [6.576, 4.751, 10.888], [5.672, 2.88, 12.763], [5.295, 6.881, 6.368], [8.373, 7.984, 18.681], [7.696, -0.439, 23.577], [7.368, 8.311, 21.764], [4.348, 4.906, 19.526], [7.298, -0.656, 18.163], [3.351, 6.59, 19.788], [10.136, -0.434, 23.526], [4.839, 8.317, 21.567], [5.859, 8.369, 17.952], [4.574, 4.75, 16.122], [1.005, 3.061, 22.052], [2.445, 3.06, 23.579], [4.886, 6.566, 23.526], [8.841, 4.811, 23.152], [9.05, -0.173, 18.976], [7.696, 3.061, 23.581], [2.118, 1.311, 21.765], [10.251, 1.357, 19.507], [7.006, 6.669, 18.12], [6.377, 1.246, 17.901], [7.243, 3.372, 18.097], [6.126, -0.407, 19.938], [2.446, -0.44, 23.578], [3.631, 3.049, 15.821], [9.52, 8.805, 14.146], [0.859, -0.487, 19.98], [7.368, 1.312, 21.765], [3.59, 4.81, 23.154], [3.591, 8.31, 23.152], [6.255, 3.062, 22.054], [0.343, 6.529, 19.864], [10.049, 4.717, 19.405], [10.099, 8.438, 19.523], [2.118, 8.311, 21.764], [3.635, 2.96, 19.379], [5.925, 6.592, 19.932], [8.954, 2.755, 18.97], [0.789, 3.184, 19.927], [3.208, 8.233, 17.742], [6.144, 3.062, 19.853], [3.702, 0.992, 17.548], [3.055, 4.948, 17.779], [4.79, 1.262, 19.428], [1.004, -0.439, 22.053], [8.842, 1.312, 23.154], [10.136, 3.066, 23.523], [10.09, 1.318, 21.568], [8.167, 5.143, 18.843], [7.696, 6.561, 23.578], [1.005, 6.561, 22.05], [8.841, 8.311, 23.153], [2.445, 6.56, 23.577], [10.089, 8.32, 21.567], [10.089, 4.82, 21.567], [4.459, 8.24, 19.477], [0.72, 8.41, 17.916], [7.963, 9.554, 16.322], [2.0, 6.695, 17.123], [2.118, 4.81, 21.764], [2.211, -0.454, 17.944], [6.255, 6.561, 22.053], [3.558, -0.424, 19.607], [6.254, -0.44, 22.052], [1.063, 1.226, 18.105], [7.368, 4.81, 21.766], [10.136, 6.566, 23.523], [0.368, 5.023, 17.462], [3.59, 1.31, 23.154], [4.84, 1.317, 21.57], [4.886, 3.065, 23.525], [4.886, -0.437, 23.525], [4.839, 4.82, 21.569], [8.212, 6.536, 13.581], [3.299, 6.303, 15.682], [7.475, 8.281, 14.501], [5.658, 5.033, 17.914], [8.688, 3.808, 16.526], [5.166, 1.574, 16.06], [3.913, 6.718, 13.332], [10.216, 9.086, 16.091], [5.989, 8.518, 12.912], [0.722, 7.226, 15.642], [7.632, 4.982, 14.864], [10.018, 4.913, 14.711], [1.501, -0.315, 16.012], [3.987, 4.649, 11.637], [-0.187, 6.854, 13.73], [1.169, 1.341, 13.959], [2.296, 2.877, 17.567], [6.262, 3.34, 16.245], [7.332, 6.656, 16.152]]}, "run_times": ["melt and quench of 2 cells with the learned potential PET-MAD, 64 runs (163 atoms): 3,443 to 9,035 s each on 4 vCPUs (AMD EPYC, Intel Xeon).", "r²SCAN relaxation in VASP, 128 runs (163 atoms): 1,469 to 5,126 s each on 16 vCPUs (AMD EPYC, Intel Xeon).", "HSE06 single point in VASP, 4 runs (163 atoms): 1,320 to 2,649 s each on 16 vCPUs (AMD EPYC, Intel Xeon)."]}